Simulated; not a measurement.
{"kind": "the pinning of a ferroelectric domain wall by a point defect", "material": "HfO₂", "phase": "the polar orthorhombic phase (Pca2₁), with its long axis a, its polar and spacer layers of oxygen stacked along b, and its polar axis c. Its non-polar parent is taken as the cubic fluorite", "condition": "on its own relaxed lattice", "wall": "180° wall on (010), with the tetragonal pattern reversed and the polar layers in register, which is locally Pbca", "domains": "B is A under the operation (a,b,−c) about a cation's site of the cubic fluorite. The tetragonal pattern is the oxygen columns' alternating shift along a.", "route": "As the wall moves, the threefold oxygens pass through the cations' plane, into the next tetrahedron along c. A layer that is half switched shears towards the monoclinic phase, and isn't counted as a form of this wall.", "defect": "a proton bound to O, with a charge of +1", "site": "at (0.25, 0.75, 0.25) of the non-polar parent's cell. The oxygen's site has 3 cation neighbours in A and 3 in B", "method": "Plane-wave PAW DFT at 0 K, with no applied field and no zero-point energy, in our DFT code, whose builds are named with the runs below. The main method is r²SCAN+rVV10, on whose forces the structures were relaxed. The periodic cell has 168 sites and two walls, and is 35 Å long. Its vectors are held at the clean cell's, midway through a step. The defect repeats every 7.3 Å along the wall, one to 53 Å², and every energy is for that area. A uniform background balances its charge, with no correction. Its images make a charged sheet, whose field can attract a wall that is more polarisable than a domain. One wall was put at 4 places, 5.0 Å apart. At each, the defect began on its own site, wherever the switching had carried that, and its diffusion wasn't searched. Deep in a domain the defect lies 12.5 Å or more from either wall. Each time DFT relaxed it, the learned potential PET-MAD then relaxed 11 shaken copies, and DFT tried the lowest other forms that it found, and those from the wall's other places, if any. PET-MAD also relaxed up to 12 starts each time with one nearby oxygen moved by about 1 Å. DFT tried up to three low forms from those, and any like forms from the other places, short of a hop, which lowered none of the structures. Switching carries the defect along, and a wall that leaves it behind wasn't calculated. A wall's stated distance leaves out any slide or lean of under a fifth of a step. At its lowest place, the host's moves and any empty site count from a clean cell whose wall lies only about there, which can shift them by 0.1 Å or more. A climbing elastic band joins each place to the next. It began on the clean wall's path, and on another too where PET-MAD found a lower one from other orders of the moving rows. The values in r²SCAN, PBEsol, LDA and HSE06 are single points on the main method's structures, stretched to each one's own lattice, which tend to agree better than separate relaxations would. Our DFT code's energies are on a shifted 2×2×1 k-mesh, at a cutoff of 540 eV (510 in HSE06). Its search for lower electronic states was on for each of those points, which were closed shells, without spin.", "numerical_checks": "For 55 cases in AlN, GaN and ZnO, a cell of 1.5 or 2 times the area, with longer columns, changed 54 bindings by 0.012 eV on average (7% of their mean size, and 0.15 eV at most, though some under 0.04 eV rose by half or more), and one by 0.22 eV, or 46% (GaN's N vacancy with a charge of +3, which took another form in the wider cell). But the barrier through the defect, less the clean wall's, fell in 46 of the 47 that have one, on average by about 100% of its mean size, and in nine enough to change its sign. For three defects in PbTiO₃, at 2.25 times the area, those two changes were 27% and 87%. For six at HfO₂'s Pbca wall, at twice the area, they were 7% and 104%, and for a charged vacancy the second changed sign. At another of HfO₂'s (010) walls three bindings fell by 8 to 38%, most for a charged vacancy that had held the wall partway through a step. So barriers, and such bindings, hold only for the cell that is named. Other walls of fluorites, and the niobates, hadn't been compared so. In 16 cases VASP's bindings on the same structures differed by 4% on average. Three times as many shaken copies changed none of 15 defects in AlN, HfO₂ and PbTiO₃ by over 1 meV, but shakes can miss a lower form altogether. Only fluorites can have had such starts, and the method says if they did. ", "series": ["The 180° wall on (010), with the tetragonal pattern reversed and the polar layers in register, which is locally Pbca, moving so that the threefold oxygens pass through the cations' plane, into the next tetrahedron along c, in HfO₂, on its own relaxed lattice, with a defect at (0.25, 0.75, 0.25) of the non-polar parent's cell, in a supercell of 168 sites, changing the defect", "The 180° wall on (010), with the tetragonal pattern reversed and the polar layers in register, which is locally Pbca, moving so that the threefold oxygens pass through the cations' plane, into the next tetrahedron along c, in HfO₂, with a proton bound to O, with a charge of +1, at (0.25, 0.75, 0.25) of the non-polar parent's cell, changing the cell's width", "The 180° wall on (010), with the tetragonal pattern reversed and the polar layers in register, which is locally Pbca, moving so that the threefold oxygens pass through the cations' plane, into the next tetrahedron along c, with a proton bound to O, with a charge of +1, at (0.25, 0.75, 0.25) of the non-polar parent's cell, in a supercell of 168 sites, changing the crystal"], "lab_check": "No measured wall energy, barrier or binding energy was found for HfO₂ or ZrO₂, so these values are unchecked. Of the first twelve 180° walls calculated in Hf₀.₅Zr₀.₅O₂, the main method's lowest is the one that is locally Pbca, which is the one that has been imaged (PMC8814215). That is a weak test, since earlier calculations agree. A preprint's line scans find more La at two of HfO₂'s walls than in the domains (arXiv:2603.15041), and our mark, set beforehand, was that La paired with a vacancy binds by over 0.05 eV at more than half of the walls. It does so at four of the six that were calculated, one of them by only 0.07 eV, and the other two give no binding, since the vacancy hops. That too is weak, as it tests only a sign, and our rule for telling a hop was settled after those runs.", "frame": "The wall lies in the xy plane, with the domain A above it and B below, and a step moves it upwards, so that B grows. From the non-polar parent, A's cations are shifted against its anions towards +x, and B's towards −x, and at a 90° wall both towards +z as well. A row is a line of atoms along x.", "meanings": "The binding energy is how far the lowest of the wall's places lies below the defect deep in the domain that it prefers. It's about zero or negative for a defect that repels the wall. It's counted from the named site, and another may be far lower even in a domain. The highest climb is the largest rise from any place to a later one as the wall passes, where steps beyond those calculated are taken to have the clean barrier.", "binding_energy_eV": {"r²SCAN+rVV10": 0.012, "r²SCAN": 0.014, "PBEsol": 0.014, "LDA": 0.012, "HSE06": 0.014}, "energy_deep_in_B_less_that_deep_in_A_eV": {"r²SCAN+rVV10": 0.0, "r²SCAN": 0.003, "PBEsol": 0.0, "LDA": -0.001, "HSE06": 0.005}, "clean_wall's_barrier_eV": {"r²SCAN+rVV10": 0.826, "r²SCAN": 0.856, "PBEsol": 0.806, "LDA": 0.84, "HSE06": 0.93}, "barrier_of_the_step_through_the_defect_upwards_and_downwards_eV": {"r²SCAN+rVV10": [0.836, 0.797], "r²SCAN": [0.867, 0.821], "PBEsol": [0.813, 0.773], "LDA": [0.842, 0.807], "HSE06": [0.937, 0.889]}, "highest_climb_to_pass_the_defect_upwards_and_downwards_eV": {"r²SCAN+rVV10": [0.942, 0.929], "r²SCAN": [0.981, 0.964], "PBEsol": [0.922, 0.907], "LDA": [0.947, 0.936], "HSE06": [1.056, 1.037]}, "agreement": "Every method puts the defect's binding energy to the wall within 0.02 of zero. Every method puts the barrier of the step through the defect, as the mean of its two directions, less the clean wall's within 0.02 of zero. The methods agree on the sign of the highest climb to pass the defect, in the harder direction, less the clean wall's barrier, and span 15% of the largest value.", "as_the_wall_passes": {"states": ["defect deep in A", "wall 7.5 Å below the proton's anion", "top of band 1", "wall 2.5 Å below the proton's anion", "top of band 2", "wall 2.5 Å above the proton's anion", "top of band 3", "wall 7.5 Å above the proton's anion", "defect deep in B"], "energies_eV": {"r²SCAN+rVV10": [0.0, -0.001, 0.896, -0.012, 0.823, 0.027, 0.929, 0.007, 0.0], "r²SCAN": [0.0, -0.003, 0.929, -0.014, 0.853, 0.031, 0.967, 0.006, 0.003], "PBEsol": [0.0, -0.002, 0.874, -0.014, 0.799, 0.027, 0.908, 0.005, 0.0], "LDA": [0.0, -0.001, 0.906, -0.013, 0.829, 0.022, 0.934, 0.005, -0.001], "HSE06": [0.0, -0.003, 1.003, -0.014, 0.923, 0.034, 1.042, 0.005, 0.005]}}, "in_r²SCAN+rVV10": {"clean_wall_energy_mJ_per_m2": -39, "single_domain": {"lattice_Å": {"a": 5.231, "b": 5.018, "c": 5.043}, "change_of_polarisation_as_the_wall_passes_by_Berry_phases_µC_per_cm2": 136.1}, "deep_in_A": {"a proton bound to O": {"distances_to_the_nearest_counter_ions_Å": [0.97, 1.95], "Bader_charge": 0.57}, "furthest_move_of_a_host_atom": "Hf, by 0.18 Å"}, "deep_in_B": {"a proton bound to O": {"distances_to_the_nearest_counter_ions_Å": [0.97, 1.94], "Bader_charge": 0.57}, "furthest_move_of_a_host_atom": "Hf, by 0.18 Å"}, "at_the_lowest_of_the_wall's_places": {"a proton bound to O": {"distances_to_the_nearest_counter_ions_Å": [0.97, 1.94], "Bader_charge": 0.57}, "furthest_move_of_a_host_atom": "Hf, by 0.17 Å"}}, "from_the_last_filled_level_to_the_first_empty_one_on_the_k-mesh_deep_in_A_deep_in_B_and_at_the_lowest_place_eV": {"about": "The charged sheet bends the bands across this cell, which can narrow these by 1 eV or more, and in a squat cell its images can widen them. So they're neither the crystal's gap nor a lone defect's level.", "r²SCAN+rVV10": [4.88, 4.88, 4.8], "HSE06": [5.98, 5.98, 5.89], "with_the_walls_and_no_defect": {"r²SCAN+rVV10": 5.1, "HSE06": 6.25}}, "structure_in_r²SCAN+rVV10": {"about": "The atoms within 3.9 Å of the defect at the lowest of the wall's places, in Å from it.", "atoms": ["H 0.000 0.000 0.000", "O 0.321 -0.726 -0.563", "O 0.985 1.052 1.303", "O 0.380 1.798 -1.349", "O -1.520 1.243 1.318", "Hf 2.364 -0.304 0.438", "Hf -0.288 0.105 -2.459", "O 1.021 -1.538 1.704", "O -2.112 0.549 -1.347", "O -1.503 -1.364 1.742", "Hf -0.287 -2.648 0.433", "Hf -0.259 2.672 0.385", "Hf -0.263 0.020 2.758", "Hf -2.802 -0.311 0.380", "O -2.136 -2.083 -0.564", "O 2.936 0.557 -1.312", "O 2.901 -2.052 -0.567", "O 1.050 -1.336 -3.200", "O 0.410 -3.358 -1.321", "O -1.482 -1.485 -3.240", "O -2.143 3.179 -0.567"]}, "run_times": ["r²SCAN+rVV10 relaxation of the unit cell in our DFT code, with starts or steps proposed by the learned potential PET-MAD, and its Berry phases (12 atoms): 73 s on 8 vCPUs (AMD EPYC).", "r²SCAN+rVV10 relaxations and elastic bands of a clean wall in our DFT code, with starts or steps proposed by the learned potential PET-MAD (84 atoms): 2,595 s on 8 vCPUs (AMD EPYC).", "r²SCAN+rVV10 single points in our DFT code, with a search for lower electronic states, 3 runs (84 to 169 atoms): 558 to 2,609 s each on 8 vCPUs (AMD EPYC).", "r²SCAN+rVV10 relaxations and elastic bands of the clean wall in the defect's cell, in our DFT code, with starts or steps proposed by the learned potential PET-MAD (168 atoms): 2,444 s on 16 vCPUs (AMD EPYC).", "r²SCAN+rVV10 relaxations of the defect with the wall at one place, in our DFT code, with starts or steps proposed by the learned potential PET-MAD, 6 runs (169 atoms): 352 to 419 s each on 8 vCPUs (AMD EPYC).", "r²SCAN+rVV10 relaxations in our DFT code, where the defect's forms at the wall's places differed, from each other's: 5 s on 8 vCPUs (AMD EPYC).", "a search by the learned potential PET-MAD for forms of the defect with one anion moved far, and r²SCAN+rVV10 relaxations in our DFT code of any low ones, 6 runs: 106 to 321 s each on 16 vCPUs (AMD EPYC, Intel Xeon).", "r²SCAN+rVV10 elastic bands of one step of the wall, in our DFT code, with starts or steps proposed by the learned potential PET-MAD, 3 runs (169 atoms): 1,548 to 1,758 s each on 8 vCPUs (AMD EPYC).", "r²SCAN relaxation of the unit cell in our DFT code, with starts or steps proposed by the learned potential PET-MAD, and its Berry phases (12 atoms): 61 s on 8 vCPUs (AMD EPYC).", "r²SCAN single points in our DFT code, with a search for lower electronic states, 2 runs (168 to 169 atoms): 1,211 to 2,640 s each on 8 vCPUs (AMD EPYC).", "PBEsol relaxation of the unit cell in our DFT code, with starts or steps proposed by the learned potential PET-MAD, and its Berry phases (12 atoms): 63 s on 8 vCPUs (AMD EPYC).", "PBEsol single points in our DFT code, with a search for lower electronic states, 2 runs (168 to 169 atoms): 417 to 536 s each on 8 vCPUs (AMD EPYC).", "LDA relaxation of the unit cell in our DFT code, with starts or steps proposed by the learned potential PET-MAD, and its Berry phases (12 atoms): 55 s on 8 vCPUs (AMD EPYC).", "LDA single points in our DFT code, with a search for lower electronic states, 2 runs (168 to 169 atoms): 275 to 563 s each on 8 vCPUs (AMD EPYC).", "HSE06 relaxation of the unit cell in our DFT code, with starts or steps proposed by the learned potential PET-MAD (12 atoms): 63 s on 8 vCPUs (AMD EPYC).", "HSE06 single points in our DFT code, with a search for lower electronic states (168 atoms): 107 s on one H200.", "HSE06 single points in our DFT code, with a search for lower electronic states (169 atoms): 201 s on one H100."]}